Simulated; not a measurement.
{"formula": "Sc5Ru6Al", "space_group": "Immm", "property": "relaxed structure and formation energy", "method": {"name": "r²SCAN", "program": "dft", "known_error": "On alloys and other crystals with few anions or none in our tests, it missed measured formation enthalpies by 0.05 eV per atom and volumes by 1.5% on average. Its competing phases and elements may have used any of our builds. Put on one zero, their energies agreed within 0.13 meV per atom in nine of ten, but about one magnetic run in fifty ended in another state."}, "notes": ["A learned potential took the relaxation's first steps, and DFT finished it. No distortion of lower symmetry was looked for, except any that an order of spins or orbitals brings, so the crystal may be unstable against one.", "The hull is built from a list of measured and predicted phases of these elements, in the same method. Most of those were relaxed by a learned potential and then loosely by DFT, which in a few left the potential's cell as it was.", "In our tests the cohesive energies of 22 transition metals missed by 0.4 eV per atom on average, and a compound carries its elements' errors in proportion.", "The states at the Fermi level are averaged over about 0.1 eV.", "A label such as Sc1 counts that element's sites, in the structure's order.", "The formation energy is relative to hcp Sc (ferromagnetic in r²SCAN, unlike the real metal; the moments lower that metal by about 40 meV per Sc atom), hcp Ru and fcc Al.", "Our list of phases has no other structure of this formula, so none was compared."], "values": {"formation_energy_eV_per_atom": -0.575, "energy_above_hull_meV_per_atom": 9, "cohesive_energy_eV_per_atom": 5.7, "band_gap_eV": 0.0, "states_at_fermi_level_per_eV_per_atom": 0.78, "unenhanced_sommerfeld_coefficient_mJ_per_K2_per_mol_of_atoms": 1.85, "density_g_per_cm3": 7.53, "volume_Å3_per_atom": 15.76, "magnetic_order": "none", "dimensions_of_bonding": 3, "is_polar": false, "nearest_neighbours_Å": {"Sc–Ru": 2.66, "Ru–Al": 2.69}, "neighbours": {"Sc1": "8 Ru (4 at 2.71 and 4 at 2.76 Å), 2 Al at 3.16 Å and 4 Sc at 3.17 Å", "Sc2": "8 Ru (2 at 2.66, 4 at 2.72 and 2 at 2.84 Å), 2 Al at 3.11 Å and 4 Sc (2 at 3.16 and 2 at 3.19 Å)", "Sc3": "8 Ru (6 at 2.75 and 2 at 2.77 Å) and 6 Sc (2 at 3.16, 2 at 3.17 and 2 at 3.19 Å)", "Ru1": "6 Sc (2 at 2.66, 2 at 2.76 and 2 at 2.77 Å), 2 Al at 2.71 Å and 5 Ru (1 at 3.08 and 4 at 3.12 Å)", "Ru2": "1 Al at 2.69 Å, 7 Sc at 2.71 to 2.84 Å and 6 Ru (3 at 3.12, 1 at 3.21 and 2 at 3.23 Å)", "Al": "8 Ru (4 at 2.69 and 4 at 2.71 Å) and 6 Sc (4 at 3.11 and 2 at 3.16 Å)"}, "lowest_mixture_of_other_formulas": [{"formula": "ScRu", "space_group": "Pm-3m", "share_of_atoms": 0.833, "formation_energy_eV_per_atom": -0.559, "structure_is_from": "the Materials Project"}, {"formula": "RuAl", "space_group": "Pm-3m", "share_of_atoms": 0.167, "formation_energy_eV_per_atom": -0.712, "structure_is_from": "the Materials Project"}], "energy_above_that_mixture_meV_per_atom": 9}, "structure": {"cell": {"a": 4.46, "b": 6.325, "c": 13.412}, "sites": [["Sc", "2a", 0, 0, 0], ["Sc", "4i", 0, 0, 0.3381], ["Sc", "4j", 0.5, 0, 0.1678], ["Ru", "4h", 0, 0.2437, 0.5], ["Ru", "8l", 0, 0.2535, 0.1631], ["Al", "2d", 0.5, 0, 0.5]], "relaxed_in": "r²SCAN", "before_relaxation": {"source": "a calculated one from the Alexandria database", "space_group": "Immm", "cell": {"a": 4.469, "b": 6.405, "c": 13.446}, "sites": [["Sc", "2a", 0, 0, 0], ["Sc", "4i", 0, 0, 0.3376], ["Sc", "4j", 0.5, 0, 0.1673], ["Ru", "4h", 0, 0.2432, 0.5], ["Ru", "8l", 0, 0.2532, 0.1634], ["Al", "2d", 0.5, 0, 0.5]]}}, "notes_on_the_results": {"notes": ["The relaxed crystal is itself among the listed phases, one from Alexandria.", "No lower state came from starting with parallel or opposed spins."]}, "run_times": {"relaxation_and_ground_state": ["The learned potential PET-MAD, first guess at the structure, which DFT may not use (12 atoms): 12 s on 4 vCPUs (AMD EPYC).", "r²SCAN single point, 9 runs (12 atoms): from 10 s (200 k-points, light settings) to 37 s (200 k-points, spin-polarised, light settings) on 4 vCPUs (AMD EPYC), summing to 3.6 min.", "r²SCAN single point, 2 runs: 10 s (12 atoms, 480 k-points) and 23 s (24 atoms, 100 k-points, spin-polarised, light settings) on 16 vCPUs (AMD EPYC).", "r²SCAN relaxation, 2 runs (12 atoms, 4 steps): 10 s (192 k-points) and 17 s (480 k-points) on 16 vCPUs (AMD EPYC).", "r²SCAN single point with band energies (12 atoms, 243 k-points, bands at 220 k-points): 14 s on 16 vCPUs (AMD EPYC).", "Together these used 35 vCPU-minutes."]}}